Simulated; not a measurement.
{"formula": "K2PdBr2Cl2", "space_group": "Pmm2", "property": "relaxed structure and formation energy", "method": {"name": "r²SCAN+rVV10", "program": "dft"}, "notes": ["A learned potential took the relaxation's first steps, and DFT finished it. No distortion of lower symmetry was looked for, except any that an order of spins or orbitals brings, so the crystal may be unstable against one.", "The hull is built from a list of measured and predicted phases of these elements, in the same method. Most of those were relaxed by a learned potential and then loosely by DFT, which in a few left the potential's cell as it was.", "In our tests the cohesive energies of 22 transition metals missed by 0.4 eV per atom on average, and a compound carries its elements' errors in proportion.", "A label such as K1 counts that element's sites, in the structure's order.", "The formation energy is relative to bcc K, fcc Pd (ferromagnetic in r²SCAN+rVV10, unlike the real metal; the moments lower that metal by about 10 meV per Pd atom), solid Br₂ and Cl₂ molecules.", "In our tests on compounds of Rh, Ir, Pd, Pt or Au with oxygen or a halogen, the gap in r²SCAN+rVV10 was typically 30 to 50% narrower than HSE06's, which may itself be too wide."], "structure": {"cell": {"a": 4.103, "b": 7.192, "c": 7.176}, "sites": [["K", "1a", 0, 0, 0], ["K", "1b", 0, 0.5, 0.4576], ["Pd", "1c", 0.5, 0, 0.4808], ["Br", "2h", 0.5, 0.2397, 0.7205], ["Cl", "2h", 0.5, 0.2297, 0.2505]], "relaxed_in": "r²SCAN+rVV10", "before_relaxation": {"source": "a calculated one from the Open Quantum Materials Database", "space_group": "Pmm2", "cell": {"a": 4.265, "b": 7.299, "c": 7.303}, "sites": [["K", "1a", 0, 0, 0], ["K", "1b", 0, 0.5, 0.4558], ["Pd", "1c", 0.5, 0, 0.478], ["Br", "2h", 0.5, 0.2375, 0.7162], ["Cl", "2h", 0.5, 0.2284, 0.25]]}}, "values": {"formation_energy_eV_per_atom": -1.488, "energy_above_hull_meV_per_atom": 1, "cohesive_energy_eV_per_atom": 3.19, "band_gap_eV": 1.45, "gap_is_direct": false, "least_direct_gap_eV": 1.5, "density_g_per_cm3": 3.26, "volume_Å3_per_atom": 30.25, "magnetic_order": "none", "dimensions_of_bonding": 3, "is_polar": true, "nearest_neighbours_Å": {"Pd–Cl": 2.34, "Pd–Br": 2.44, "K–Cl": 3.19}, "neighbours": {"K1": "4 Cl at 3.19 Å and 4 Br at 3.35 Å [KCl₄Br₄ cube]", "K2": "4 Cl at 3.19 Å and 4 Br at 3.36 Å [KCl₄Br₄ cube]", "Pd": "2 Cl at 2.34 Å and 2 Br at 2.44 Å [PdCl₂Br₂ square]", "Br": "1 Pd at 2.44 Å and 4 K (2 at 3.35 and 2 at 3.36 Å)", "Cl": "1 Pd at 2.34 Å and 4 K at 3.19 Å"}, "lowest_mixture_of_other_formulas": [{"formula": "K2PdBr4", "space_group": "P4/mmm", "share_of_atoms": 0.5, "formation_energy_eV_per_atom": -1.32, "structure_is_from": "the Materials Project"}, {"formula": "K2PdCl4", "space_group": "P4/mmm", "share_of_atoms": 0.5, "formation_energy_eV_per_atom": -1.659, "structure_is_from": "the Materials Project"}], "energy_above_that_mixture_meV_per_atom": 1}, "notes_on_the_results": {"notes": ["Another structure of this formula, one from OQMD in space group Cmmm, lies 3 meV per atom below the crystal, which counts as a tie, and has nearly the same volume.", "No moments survive from a start with parallel spins.", "The band gap is indirect, from the zone-boundary point k = (0, 0, 0.5) to the zone-boundary point k = (0, 0.5, 0.5). The least direct gap lies at the zone-boundary point k = (0, 0.5, 0.5). Here k is in the reciprocal axes of the conventional cell."], "on_the_method": {"known_error": "On compounds with a large volume per atom in our tests, it missed measured formation enthalpies by 0.06 eV per atom and volumes by 1.7% on average. Its competing phases and elements may have used any of our builds. Put on one zero, their energies agreed within 0.13 meV per atom in nine of ten, but about one magnetic run in fifty ended in another state."}}, "run_times": {"relaxation_and_ground_state": ["The learned potential PET-MAD, first guess at the structure, which DFT may not use (7 atoms): 9 s on 4 vCPUs (AMD EPYC).", "r²SCAN+rVV10 single point, 2 runs (7 atoms): 25 s (180 k-points) and 29 s (48 k-points, spin-polarised) on 4 vCPUs (Intel Xeon).", "r²SCAN+rVV10 relaxation (7 atoms, 48 k-points, 5 steps): 21 s on 4 vCPUs (Intel Xeon).", "r²SCAN+rVV10 single point with band energies, 2 runs (7 atoms, 54 k-points): 10 s (bands at 8 k-points) and 29 s (bands at 69 k-points) on 4 vCPUs (Intel Xeon).", "Together these used 8.2 vCPU-minutes."]}}